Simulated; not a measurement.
{"formula": "ReB4", "space_group": "P6_3/mmc", "property": "the elastic constants, and the bulk, shear and Young's moduli", "method": {"name": "small strains, starting from the crystal as relaxed in vdW-DF3-opt2", "program": "VASP 6.6.1", "run_in": "vdW-DF3-opt2", "as_run": ["VASP strained the relaxed crystal, in vdW-DF3-opt2."], "by_quantity": ["bulk modulus: vdW-DF3-opt2, Hill's mean"], "in_general": "The cell is strained slightly along each independent direction, its atoms are relaxed, and the elastic constants are read from the stresses, in the ground state's own method and magnetic order. The moduli are Hill's means for a dense polycrystal at 0 K. They say how a perfect crystal gives at first, and nothing of when it yields or breaks. Our DFT code, VASP or ABINIT gives the forces and stresses, and our own scripts fit the constants to them. Outside our DFT code they also relax the atoms, and they correct VASP's stress for its cutoff."}, "notes": ["VASP strained the relaxed crystal, in vdW-DF3-opt2."], "values": {"bulk_modulus_in_GPa": 315, "shear_modulus_in_GPa": 222, "Young's_modulus_in_GPa": 539}, "structure": {"cell": {"a": 2.926, "c": 10.819}, "sites": [["Re", "2c", "1/3", "2/3", 0.25], ["B", "4f", "1/3", "2/3", 0.042], ["B", "4f", "1/3", "2/3", 0.6152]], "relaxed_in": "vdW-DF3-opt2", "starting_structure": "a guess, made by putting its elements into the structure of WB4 from the Open Quantum Materials Database"}, "notes_on_the_results": {"notes": ["Elastic constants in GPa (atoms relaxed under strains of about 2%, x along a and y in the plane of a and b): C₁₁ = 574, C₁₂ = 130, C₁₃ = 124, C₃₃ = 1009, C₄₄ = 171.", "A polycrystal, by Hill's mean: bulk modulus 315 GPa, shear modulus 222 GPa, Young's modulus 539 GPa, Poisson's ratio 0.21."]}, "run_times": {"this_calculation": ["The learned potential PET-OMat, finite-difference Hessian to precondition DFT's relaxation, 4 runs (10 atoms): 12 to 14 s each on 4 vCPUs (AMD EPYC), summing to 53 s.", "VASP, vdW-DF3-opt2 relaxation in a fixed cell for the elastic constants, 4 runs (10 atoms, 2,400 k-points): from 3.6 min (3 steps) to 13 min (4 steps) on 16 vCPUs (AMD EPYC), summing to 32 min.", "Together these used 8.6 vCPU-hours."]}}